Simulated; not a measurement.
{"formula": "Fe2NiCu", "space_group": "P4mm", "property": "optical response and colour of a metal", "method": {"name": "r²SCAN", "program": "dft", "known_error": "In our tests on 21 metals, its reflectance near 633 nm missed the measured one by 4 percentage points in the median, but by 19 to 28 in copper, TiN and AuAl₂, and in an earlier test by 38 in VN."}, "notes": ["The spectrum is that of independent particles, without local fields or spin–orbit coupling. The free electrons' damping isn't calculated, but taken as 0.1 eV. The transitions between bands are smeared by 0.1 eV, and their lifetimes, which would smooth peaks and dips, are left out.", "A reflectance is a flat surface's at normal incidence, and the colour is that of its mirror reflection in daylight. They and ε are means over polarisations. The film is free-standing and has that mean ε, and the sunlight is AM1.5G. The sphere is far smaller than the wavelength, and a value for a range is a mean over photon energy.", "r²SCAN puts the filled d bands of Cu too high, so any transitions from them begin too low, in a true metal by some tenths of an eV. These are the figures of the magnetic order that is given, and can change much with that order. The plasma energy and colour can be far off if the moments are false.", "The lowest plasmon is taken as the first energy at which ε₁ rises through zero with an ε₂ under 2, or under 5 if that zero is sharp. The strongest peak of energy loss can lie far higher. Over 8 eV ε₁ often grazes zero, so the plasmon can be many eV wide, and another zero could have counted. Its energy hasn't been tested against measurement.", "The remaining notes are on the crystal's structure and ground state.", "r²SCAN puts the magnetic metals Cr, Fe and Co too low in energy beside many of their compounds, so one that has been made can seem unstable, most of all where that element is among its competing phases.", "r²SCAN can give a metal moments that are too large, or that the real one lacks, and can choose the wrong order."], "values": {"unscreened_plasma_energy_of_free_electrons_eV": 6.28, "least_unscreened_plasma_energy_over_polarisations_eV": 5.95, "polarisation_of_plasmon_and_onset": "none, as they are those of the mean ε", "lowest_plasmon_eV": 11.46, "interband_onset_eV": null, "reflectance_percent": {"450 nm": 54, "550 nm": 61, "633 nm": 65, "650 nm": 66}, "permittivity_at_633_nm": {"ε1": -10, "ε2": 21}, "interband_ε2": {"0.5 eV": 55, "0.75 eV": 37, "1 eV": 30, "1.25 eV": 23, "1.5 eV": 28, "2 eV": 19, "3 eV": 14, "5 eV": 5.8}, "plasmonic_quality_−ε1/ε2_at_633_nm": 0.5, "colour_CIELAB": {"L*": 82, "a*": 1, "b*": 6, "C*": 6}, "sunlight_absorbed_by_an_opaque_piece_percent": 33, "daylight_through_a_10_nm_film_percent": 24, "width_of_hyperbolic_range_eV": 0.0, "absorption_of_a_small_sphere_in_water_um2_per_um3": {"400 to 700 nm": 16, "700 to 1350 nm": 4.5}, "mean_interband_ε2_from_800_to_2500_nm": 32}, "structure": {"cell": {"a": 2.495, "c": 7.362}, "sites": [["Fe", "1a", 0, 0, 0], ["Fe", "1b", 0.5, 0.5, 0.2624], ["Ni", "1a", 0, 0, 0.5022], ["Cu", "1b", 0.5, 0.5, 0.7429]], "relaxed_in": "r²SCAN", "starting_structure": "a calculated one from the Alexandria database"}, "ground_state": {"method": "r²SCAN", "program": "dft", "energy_above_hull_meV_per_atom": 86, "magnetic_order": "ferromagnetic"}, "notes_on_the_results": {"notes": ["The free electrons' plasma energy is 6.28 eV (6.4 across c and 5.9 along c). With the transitions between bands, the lowest plasmon lies at 11.46 eV, where the mean ε₁ rises through zero and ε₂, with the free electrons' part, is 1.8.", "The mean ε₂ of the transitions between bands is already over 1 at 0.3 eV, the lowest energy that is looked at, so no onset is given. A clear window, in which it stays under 1 just above the plasmon, is looked for only where the plasmon lies under 5 eV.", "At 633 nm, depending on the polarisation, it reflects 66% across c and 63% along c, a contrast of 3 points.", "The absorption of a small sphere of it in water has no strong, clear peak between 0.5 and 5 eV, but rises to 87 μm² per μm³ by 5 eV. The sphere's plasmon needs ε₁ near −3.5 and a small ε₂."]}, "run_times": {"this_property": ["r²SCAN single point with independent-particle optics (4 atoms, 4,332 k-points, 2,166-point k-mesh for the optics, 71 bands, k·p interpolation between the k-points, spin-polarised): 5.6 min on 4 vCPUs (Intel Xeon)."]}}